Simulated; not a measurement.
{"material": "amorphous SiO₂/largely crystalline HfO₂ with an oxide layer of 75% Rb and 25% Ga", "family": "dipole layers between amorphous silica and largely crystalline hafnia", "design": {"dopant": "Ga", "codopant": "Rb", "share": 75}, "added_cations_1e14_per_cm2": {"Ga": 1.81, "Rb": 5.44}, "method": "Learned potentials made this structure. NEP89 quenched the two films, and PET-MAD relaxed them, and then, with every mass set to 25 u, melted the middle of the stack at 5000 K, held it at 3200 K for 4.5 ps, cooled it to 1400 K in 9 ps and then to 100 K, and relaxed it. r²SCAN at 500 eV (PAW, Γ point, dipole correction) then relaxed it for up to 12 steps, towards 0.12 eV/Å. Atoms tagged 0 stayed where the potentials put them, and those tagged 2 moved as one body. The undoped stacks' and crystalline oxides' values were calculated beforehand in the DFT code, with the same PAW files. A threshold shift is the vacuum step of a blank, which is the same stack with a layer of HfO₂, less this stack's.", "check_against_measurements": "This method missed its check: for six elements, differences between mean shifts were 0.32 V off, where 0.25 was allowed and predicting no change gives 0.44. That supports a large change's direction, and not its size. The other quantities are unchecked. No measured shift was compared for Ga. No measured shift was compared for Rb.", "limits": "There is no silicon channel, gate metal or fixed charge, and the layer was put at the interface by hand. The potentials have no explicit long-range electrostatics. PET-MAD's energies favour large dipoles more than r²SCAN's do, so it probably exaggerates differences between layers. The slab's free faces can set its gap. The melt's height is fixed by an assumed volume for each oxide, which the added thickness mostly repeats.", "note": "This is one small glass. Its step scatters from glass to glass by 0.6 to 1.2 V, depending on the layer, so only the mean of many is a prediction. A state's shares are as the DFT code divides it among the atoms, and another division would give other shares.", "zero_of_the_shifts": "The blank only adds HfO₂ to HfO₂, which should shift nothing, yet its vacuum step lies 0.26 ± 0.05 V from that of the stack with no layer, for an unknown cause. So the zero of these shifts is unsure by about that much, and those from the blank were mostly more negative than the measured ones.", "threshold_shift_of_all_cells_V": {"mean": -1.394, "standard_error": 0.114, "cells": 125, "mean_from_the_stack_with_no_layer": -1.127}, "r2SCAN": {"vacuum_step_hafnia_less_silica_eV": -0.495, "slab_gap_eV": 3.768, "highest_filled_state_shares": {"O": 0.95, "Si": 0.0, "Hf": 0.02, "Ga": 0.01, "Rb": 0.02}, "lowest_empty_state_shares": {"O": 0.61, "Si": 0.13, "Hf": 0.06, "Ga": 0.05, "Rb": 0.14}, "threshold_shift_V": -1.181, "largest_force_left_eV_per_angstrom": 0.114, "dopants": {"Ga": {"effective_coordination_number": 4.02, "oxygen_bond_angstrom": 1.875, "share_of_its_oxygens_on_Si": 0.33, "share_of_its_oxygens_on_Hf": 0.67}, "Rb": {"effective_coordination_number": 5.04, "oxygen_bond_angstrom": 2.906, "share_of_its_oxygens_on_Si": 0.38, "share_of_its_oxygens_on_Hf": 0.67}}, "Si_O_Si_bridges": 46, "oxygens_on_one_Si": 4, "O_O_bonds": 0}, "structure_from_the_learned_potentials": {"cell_angstrom": [10.5, 10.5, 29.0], "elements": "O O O O Si O O Si Si Si O O Si O O O O Si Si O O O O O Si Si O Si O O O O O Si Si Si O Si Si Si Si O O O O O O Si O O O O O O O O O O Si Si Si O O Si O O Si O O O Si O O O Hf O O Hf O O O Hf O O Hf O Hf Hf O O O O Hf Hf Hf O O O Hf Hf O O O O O O O Hf Hf Hf Hf O O Hf Hf O O O O Hf O O Hf Hf O Hf O Hf O O O Hf O O O O O O Hf O O O O O Ga O O Rb Rb Rb O Rb Rb Ga Rb O O O", "tags": "01001011111001110110111010011010100000000111001001101010000100000110111021211212122221222112111221122222221111111222111112112112121212122222121111111111111111", "positions_angstrom": [[6.782, 2.084, 7.391], [9.096, 8.468, 10.516], [2.41, 1.189, 8.189], [6.141, 0.869, 5.152], [0.706, 6.452, 12.108], [6.708, 7.78, 6.42], [5.132, 7.61, 12.173], [10.341, 0.836, 11.409], [10.258, 5.274, 9.66], [5.998, 8.937, 12.858], [2.262, 3.108, 11.859], [4.824, 8.987, 5.273], [7.979, 6.825, 6.838], [4.816, 2.304, 11.95], [4.657, 6.165, 9.797], [0.72, 6.322, 10.481], [10.348, 5.186, 8.074], [2.424, 0.346, 9.605], [8.265, 7.323, 9.714], [9.706, 1.882, 7.794], [1.27, 0.725, 10.681], [5.588, 9.099, 14.378], [8.782, 5.819, 10.068], [5.014, 4.557, 7.589], [5.151, 0.964, 11.047], [10.426, 5.354, 6.458], [1.465, 5.712, 6.006], [0.709, 3.527, 11.775], [2.182, 9.309, 9.185], [2.702, 5.34, 8.284], [0.122, 3.816, 10.29], [10.083, 3.88, 5.902], [10.387, 2.205, 12.327], [9.359, 0.531, 8.628], [7.016, 2.098, 5.779], [4.957, 0.007, 5.88], [5.346, 5.989, 5.33], [6.513, 0.741, 8.249], [1.21, 9.049, 7.912], [5.143, 7.518, 5.94], [9.977, 2.309, 6.248], [6.738, 7.56, 10.13], [9.913, 10.086, 12.383], [0.441, 4.889, 12.662], [9.336, 6.486, 5.963], [7.905, 10.429, 8.267], [3.774, 0.44, 10.426], [2.366, 6.455, 7.157], [0.948, 1.643, 5.913], [5.763, 10.31, 12.015], [6.125, 1.175, 9.77], [7.331, 5.355, 7.028], [7.645, 8.637, 12.797], [8.602, 1.874, 5.439], [3.961, 3.73, 10.009], [1.222, 7.476, 7.702], [6.362, 3.542, 5.379], [3.753, 7.246, 6.803], [2.174, 0.802, 6.593], [5.789, 6.494, 10.932], [5.979, 4.816, 6.308], [10.334, 9.829, 8.187], [5.356, 10.391, 7.478], [4.13, 4.898, 8.905], [1.809, 9.721, 6.565], [2.053, 7.118, 12.592], [3.822, 3.594, 11.635], [3.577, 0.885, 5.772], [9.285, 0.923, 10.199], [6.46, 5.331, 11.685], [9.128, 8.67, 12.11], [8.545, 7.534, 8.158], [7.748, 5.517, 22.022], [1.094, 4.428, 18.039], [2.496, 6.636, 22.318], [5.915, 6.745, 20.178], [0.792, 6.979, 18.091], [9.498, 1.385, 22.32], [4.163, 4.734, 18.012], [7.746, 8.044, 21.83], [3.98, 10.041, 19.307], [4.246, 4.053, 23.418], [4.238, 2.796, 21.835], [5.997, 8.009, 23.781], [2.496, 1.388, 22.32], [5.885, 6.955, 16.461], [5.998, 6.635, 22.313], [4.246, 9.302, 23.416], [2.499, 5.202, 23.848], [7.721, 1.176, 18.38], [0.856, 1.728, 18.02], [0.743, 8.043, 21.832], [7.727, 7.698, 19.723], [2.665, 0.489, 18.148], [4.304, 3.106, 19.573], [6.0, 5.201, 23.842], [0.744, 2.794, 21.837], [6.342, 9.158, 19.649], [4.578, 8.478, 16.177], [5.998, 1.385, 22.318], [9.497, 2.758, 23.79], [2.494, 8.01, 23.788], [5.996, 10.449, 23.845], [2.498, 10.451, 23.846], [4.246, 0.27, 22.026], [7.746, 2.793, 21.834], [6.247, 3.963, 19.306], [9.785, 5.519, 17.896], [7.764, 2.698, 19.701], [0.872, 2.987, 19.616], [4.451, 8.192, 19.735], [3.778, 7.45, 18.0], [4.065, 1.976, 17.966], [0.746, 9.298, 23.417], [7.747, 9.298, 23.415], [9.498, 10.448, 23.846], [2.476, 1.729, 20.129], [1.075, 9.844, 18.917], [9.294, 3.87, 19.051], [9.725, 0.364, 18.296], [9.557, 6.764, 20.238], [7.747, 0.268, 22.028], [2.546, 5.756, 18.593], [6.122, 5.336, 17.579], [9.496, 8.007, 23.784], [0.551, 8.135, 19.71], [7.89, 6.362, 18.21], [7.748, 4.051, 23.415], [3.006, 9.881, 16.543], [9.496, 5.2, 23.844], [2.599, 4.288, 20.019], [0.747, 4.05, 23.421], [5.867, 1.564, 20.15], [5.996, 2.761, 23.786], [2.466, 7.12, 20.185], [0.747, 0.267, 22.027], [0.749, 5.515, 22.028], [2.496, 2.76, 23.792], [9.499, 6.634, 22.315], [4.238, 8.045, 21.832], [9.64, 1.613, 20.191], [4.246, 5.519, 22.027], [9.17, 9.018, 19.064], [5.778, 9.878, 17.096], [5.951, 0.228, 18.725], [9.977, 7.402, 12.714], [3.946, 4.825, 12.68], [10.487, 2.75, 15.502], [6.899, 1.357, 15.622], [3.883, 3.601, 15.455], [9.612, 5.378, 16.06], [8.102, 8.376, 15.948], [7.652, 5.371, 14.062], [3.687, 6.602, 13.209], [1.035, 8.348, 15.363], [9.58, 0.14, 16.433], [3.593, 7.15, 14.9], [6.51, 4.07, 16.262]]}, "structure_after_r2SCAN": {"cell_angstrom": [10.5, 10.5, 29.0], "elements": "O O O O Si O O Si Si Si O O Si O O O O Si Si O O O O O Si Si O Si O O O O O Si Si Si O Si Si Si Si O O O O O O Si O O O O O O O O O O Si Si Si O O Si O O Si O O O Si O O O Hf O O Hf O O O Hf O O Hf O Hf Hf O O O O Hf Hf Hf O O O Hf Hf O O O O O O O Hf Hf Hf Hf O O Hf Hf O O O O Hf O O Hf Hf O Hf O Hf O O O Hf O O O O O O Hf O O O O O Ga O O Rb Rb Rb O Rb Rb Ga Rb O O O", "tags": "01001011111001110110111010011010100000000111001001101010000100000110111021211212122221222112111221122222221111111222111112112112121212122222121111111111111111", "positions_angstrom": [[6.782, 2.084, 7.391], [9.253, 8.445, 10.451], [2.41, 1.189, 8.189], [6.141, 0.869, 5.152], [0.92, 6.412, 12.066], [6.708, 7.78, 6.42], [5.3, 7.461, 12.116], [10.389, 0.839, 11.382], [10.382, 5.261, 9.662], [6.177, 8.788, 12.74], [2.348, 3.003, 11.832], [4.824, 8.987, 5.273], [7.979, 6.825, 6.838], [4.883, 2.177, 11.921], [4.694, 6.155, 9.77], [0.896, 6.293, 10.436], [10.348, 5.186, 8.074], [2.457, 0.322, 9.589], [8.374, 7.294, 9.717], [9.706, 1.882, 7.794], [1.312, 0.728, 10.653], [5.833, 8.94, 14.26], [8.923, 5.818, 10.116], [5.014, 4.557, 7.589], [5.204, 0.845, 11.022], [10.426, 5.354, 6.458], [1.465, 5.712, 6.006], [0.82, 3.489, 11.735], [2.196, 9.29, 9.17], [2.702, 5.34, 8.284], [0.257, 3.788, 10.242], [10.083, 3.88, 5.902], [10.435, 2.208, 12.294], [9.359, 0.531, 8.628], [7.016, 2.098, 5.779], [4.957, 0.007, 5.88], [5.346, 5.989, 5.33], [6.513, 0.741, 8.249], [1.21, 9.049, 7.912], [5.143, 7.518, 5.94], [9.977, 2.309, 6.248], [6.845, 7.488, 10.125], [10.009, 10.079, 12.353], [0.584, 4.864, 12.594], [9.336, 6.486, 5.963], [7.905, 10.429, 8.267], [3.817, 0.365, 10.393], [2.366, 6.455, 7.157], [0.948, 1.643, 5.913], [5.852, 10.155, 11.907], [6.152, 1.166, 9.76], [7.331, 5.355, 7.028], [7.821, 8.531, 12.671], [8.602, 1.874, 5.439], [3.99, 3.69, 9.97], [1.222, 7.476, 7.702], [6.362, 3.542, 5.379], [3.753, 7.246, 6.803], [2.174, 0.802, 6.593], [5.888, 6.388, 10.869], [5.979, 4.816, 6.308], [10.334, 9.829, 8.187], [5.356, 10.391, 7.478], [4.13, 4.898, 8.905], [1.809, 9.721, 6.565], [2.29, 6.995, 12.585], [3.91, 3.474, 11.59], [3.577, 0.885, 5.772], [9.307, 0.924, 10.198], [6.546, 5.151, 11.509], [9.314, 8.628, 12.047], [8.545, 7.534, 8.158], [8.488, 5.024, 21.761], [1.799, 3.941, 17.771], [3.236, 6.143, 22.058], [6.653, 6.252, 19.919], [1.518, 6.496, 17.823], [10.238, 0.892, 22.059], [4.881, 4.242, 17.73], [8.486, 7.55, 21.569], [4.731, 9.549, 19.092], [4.986, 3.56, 23.158], [4.978, 2.303, 21.575], [6.737, 7.516, 23.521], [3.236, 0.895, 22.059], [6.527, 6.459, 16.066], [6.738, 6.142, 22.053], [4.986, 8.809, 23.156], [3.239, 4.709, 23.588], [8.454, 0.682, 18.145], [1.581, 1.244, 17.786], [1.484, 7.55, 21.572], [8.459, 7.203, 19.465], [3.374, 0.028, 17.997], [5.052, 2.645, 19.31], [6.74, 4.708, 23.581], [1.485, 2.301, 21.577], [7.091, 8.667, 19.428], [5.177, 8.048, 16.045], [6.738, 0.892, 22.058], [10.238, 2.265, 23.529], [3.234, 7.517, 23.527], [6.737, 9.956, 23.584], [3.238, 9.958, 23.585], [4.986, -0.222, 21.766], [8.486, 2.3, 21.574], [6.985, 3.483, 19.003], [10.49, 5.052, 17.638], [8.491, 2.225, 19.442], [1.588, 2.512, 19.362], [5.193, 7.7, 19.516], [4.534, 6.947, 17.794], [4.795, 1.493, 17.737], [1.487, 8.805, 23.156], [8.488, 8.805, 23.154], [10.238, 9.955, 23.586], [3.202, 1.25, 19.884], [1.789, 9.366, 18.732], [10.01, 3.391, 18.782], [10.442, -0.133, 18.075], [10.286, 6.26, 19.965], [8.488, -0.225, 21.767], [3.266, 5.259, 18.321], [6.813, 4.882, 17.248], [10.236, 7.514, 23.524], [1.286, 7.627, 19.454], [8.574, 5.899, 17.916], [8.489, 3.558, 23.154], [3.648, 9.436, 16.39], [10.236, 4.708, 23.583], [3.324, 3.807, 19.748], [1.488, 3.557, 23.161], [6.604, 1.088, 19.896], [6.736, 2.268, 23.526], [3.194, 6.619, 19.925], [1.488, -0.226, 21.766], [1.489, 5.022, 21.768], [3.236, 2.267, 23.531], [10.239, 6.141, 22.054], [4.978, 7.552, 21.572], [10.37, 1.137, 19.927], [4.986, 5.026, 21.766], [9.906, 8.5, 18.772], [6.499, 9.376, 16.897], [6.676, -0.268, 18.512], [10.211, 7.4, 12.651], [4.099, 4.653, 12.651], [11.21, 2.324, 15.352], [7.681, 0.837, 15.411], [4.616, 2.927, 15.236], [10.264, 4.914, 15.809], [8.729, 7.898, 15.701], [8.152, 4.9, 13.727], [3.914, 6.397, 13.183], [1.574, 8.073, 15.295], [10.283, -0.326, 16.207], [3.991, 6.806, 14.885], [7.2, 3.58, 15.965]]}, "run_times": ["melt and quench of 2 cells with the learned potential PET-MAD, 64 runs (158 atoms): 2,617 to 5,335 s each on 4 vCPUs (AMD EPYC, Intel Xeon).", "r²SCAN relaxation, 125 runs (158 atoms): 124 to 1,173 s each on 16 vCPUs (AMD EPYC, Intel Xeon).", "HSE06 single point, 4 runs (158 atoms): 615 to 832 s each on 16 vCPUs (Intel Xeon)."]}